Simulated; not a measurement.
{"material": "amorphous Si₀.₇Zn₀.₃O₁.₇ on monolayer WS₂", "family": "amorphous insulators on monolayer channels", "design": {"channel": "WS2", "host": "Si", "guest": "Zn", "share": 0.3, "nitrogen": 0}, "what": "one periodic stack of amorphous Si₀.₇Zn₀.₃O₁.₇ and monolayer WS₂, with two interfaces", "formula": "W12Zn15H8O89S24Si35", "method": "A stack is periodic, with one perfect trigonal prismatic sheet of 12 formula units between the two faces of a film of the insulator. The film was melted and quenched alone by the learned potential PET-MAD, with every mass set to 25 u, and four hydrogens on each face, which extra anions balance (two H₂O in an oxide). Restraints kept it within 21 Å, the anions apart, and each hydrogen on an anion near its face. That potential, with D3's dispersion, laid the sheet on the film and set the stack's height. Then r²SCAN+rVV10 relaxed its atoms for up to about eight steps at Γ, and r²SCAN at one other k-point lined up the sheet and the film's middle by the potentials at their atoms. The insulator's edges are medians over 6 cells of the glass alone, which PET-MAD quenched and r²SCAN relaxed. They are from PBE0 with 1/ε∞ of exact exchange, in one snapshot of PET-MAD's zero-point and 300 K vibrations. The sheet is cut from the 2H crystal, as r²SCAN+rVV10 relaxes that. Its edges are the free sheet's in HSE06, each moved as spin–orbit coupling moves r²SCAN's. The code is our DFT code, but for the crystal, the spin–orbit shifts and the glass's ε∞, which are VASP's.", "check_against_measurements": {"summary": "This method failed its check, against 20 barriers for holes by photoemission on MoS₂ and WS₂ of one or more layers. A change of insulator was 1.31 eV off (root mean square), where 0.5 was allowed and predicting no change gives 1.28. The values were 1.0 eV off, and the worst, one each of TiO₂ and ZnO, 2.5 eV. Three changes of channel on silica were 0.95 eV off, against 0.57. Six conduction edges by internal photoemission were from 0.4 eV too low to 1.4 eV too high. These figures are from before hydrogen was tethered to the anions in the melt. The channel's gap, which the barrier for electrons subtracts, is unchecked, as are the density, the permittivity and the bonds.", "properties": {}}, "caveats": ["The barriers rest on the dipoles of the film's faces, which the potential and the assumed amount of hydrogen set, and the standard errors leave that out. The potential feels no long-range field, and nothing keeps a film unpolarised. So a stack's barriers are for the film's middle, between faces whose own can differ by 2 eV. An insulator that is grown on a sheet may meet it quite differently, and its screening of the sheet's gap isn't included.", "A stack has a gap if r²SCAN gives it over 0.3 eV at its one k-point. The others are averaged in, and the mean is unsound if they are the majority.", "By our own rule, a cell is partly crystallised if its cations' strongest Bragg peak is over half a perfect crystal's. Glassy ones have 0.15 to 0.4 of it, and some lie between.", "The hybrid's gaps of these glasses can miss those of real films by about 2 eV either way. Silica's is 9.9 eV against a measured 8.9 (Afanas'ev and Stesmans, 2000).", "The quick quench leaves defects in some films, such as molecules of water, or silicon with under four anions."], "against_photoemission": "This very pair wasn't compared. In the check's SiO₂ on monolayer WS₂, the barrier for holes is 0.97 eV above one group's measured value. In the check's SiO₂ on multilayer WS₂, the insulator's conduction edge over the channel's valence edge is 0.59 eV above one group's measured value, and the barrier for holes is 0.85 eV above one group's measured value. This design may miss by another amount.", "this_stack": {"electron_barrier_ev": 1.923, "hole_barrier_ev": 3.587, "r2scan_gap_at_one_k_point_ev": 2.419}, "mean_of_all_stacks": {"electron_barrier_ev": 1.746, "hole_barrier_ev": 3.765, "percent_with_a_gap": 100.0}, "partly_crystallised": false, "strongest_bragg_peak_of_the_cations": 0.237, "closest_pair_across_without_hydrogen": {"atoms": "S–Zn", "angstrom": 2.4}, "hydrogens_on_no_anion": 0, "oxygens_with_two_or_more_hydrogens": 0, "silicons_with_under_four_anions": 0, "quench_ps": 13.8, "structure_from_learned_potential": {"lattice_angstrom": [[10.97, 0.0, 0.0], [-5.485, 9.5, 0.0], [0.0, 0.0, 27.846]], "sites_fractional": [["W", 0.1366, 0.6239, 0.0572], ["S", 0.8029, 0.2888, 0.0011], ["S", 0.802, 0.2894, 0.1126], ["W", 0.3036, 0.9562, 0.0561], ["S", 0.9693, 0.6222, 0.0013], ["S", 0.9687, 0.6217, 0.113], ["W", 0.1357, 0.1234, 0.0568], ["S", 0.8028, 0.7905, 0.0014], ["S", 0.8025, 0.7884, 0.1137], ["W", 0.3036, 0.4559, 0.0568], ["S", 0.9681, 0.1217, 0.0017], ["S", 0.9703, 0.1236, 0.1137], ["W", 0.4701, 0.7898, 0.0571], ["S", 0.1367, 0.4571, 0.0016], ["S", 0.1372, 0.4573, 0.113], ["W", 0.4687, 0.2881, 0.0567], ["S", 0.1337, 0.9539, 0.0009], ["S", 0.1367, 0.9561, 0.1125], ["W", 0.6366, 0.6232, 0.057], ["S", 0.3023, 0.289, 0.0005], ["S", 0.303, 0.2893, 0.1129], ["W", 0.8027, 0.956, 0.058], ["S", 0.4705, 0.6236, 0.0008], ["S", 0.47, 0.6227, 0.1126], ["W", 0.6357, 0.1223, 0.057], ["S", 0.3037, 0.7892, 0.0006], ["S", 0.3034, 0.7912, 0.1129], ["W", 0.8027, 0.4556, 0.0569], ["S", 0.4709, 0.1228, 0.0004], ["S", 0.4681, 0.1216, 0.1126], ["W", 0.9678, 0.788, 0.0573], ["S", 0.6363, 0.4559, 0.001], ["S", 0.636, 0.4557, 0.1128], ["W", 0.9695, 0.289, 0.0573], ["S", 0.6372, 0.9564, 0.0012], ["S", 0.635, 0.9564, 0.1137], ["Si", 0.3387, 0.0591, 0.5091], ["Si", 0.6987, 0.8514, 0.7779], ["Zn", 0.0276, 0.0168, 0.8087], ["O", 0.567, 0.9239, 0.4599], ["O", 0.7893, 0.6252, 0.252], ["Zn", 0.6316, 0.6275, 0.7036], ["O", 0.867, 0.0465, 0.6022], ["O", 0.5019, 0.9503, 0.6958], ["O", 0.8246, 0.4179, 0.6785], ["Si", 0.5576, 0.8103, 0.256], ["Si", 0.4383, 0.2135, 0.5978], ["O", 0.0833, 0.0191, 0.6312], ["O", 0.3001, 0.4947, 0.592], ["O", 0.6186, 0.2137, 0.2117], ["Si", 0.7132, 0.6221, 0.5747], ["Zn", 0.4863, 0.6613, 0.355], ["O", 0.2165, 0.6156, 0.6738], ["O", 0.725, 0.5829, 0.4313], ["O", 0.934, 0.3267, 0.2112], ["O", 0.7352, 0.1045, 0.3938], ["O", 0.6161, 0.822, 0.3819], ["O", 0.5444, 0.542, 0.5715], ["O", 0.4015, 0.3238, 0.6267], ["O", 0.5936, 0.286, 0.5777], ["Zn", 0.9324, 0.4784, 0.781], ["Si", 0.1253, 0.3488, 0.7959], ["O", 0.3407, 0.4945, 0.3386], ["O", 0.2796, 0.9325, 0.3139], ["Zn", 0.1274, 0.9279, 0.9138], ["O", 0.8733, 0.4381, 0.8885], ["Si", 0.4365, 0.9572, 0.322], ["O", 0.2595, 0.8403, 0.8334], ["O", 0.1289, 0.7591, 0.3828], ["O", 0.7243, 0.9176, 0.7233], ["Si", 0.1744, 0.4107, 0.337], ["O", 0.108, 0.4193, 0.5176], ["Zn", 0.6707, 0.2966, 0.5175], ["O", 0.8795, 0.598, 0.817], ["Si", 0.049, 0.5882, 0.3891], ["Si", 0.6172, 0.0384, 0.8439], ["O", 0.4589, 0.8359, 0.2955], ["O", 0.2947, 0.9896, 0.7163], ["O", 0.8887, 0.5342, 0.3712], ["Si", 0.2796, 0.7599, 0.5383], ["O", 0.7655, 0.1673, 0.8613], ["O", 0.68, 0.5742, 0.34], ["O", 0.762, 0.1553, 0.6824], ["Si", 0.8542, 0.5701, 0.662], ["Si", 0.7606, 0.6974, 0.4733], ["O", 0.9097, 0.8387, 0.4647], ["O", 0.5968, 0.6808, 0.7676], ["O", 0.0578, 0.7212, 0.89], ["O", 0.1168, 0.6598, 0.5227], ["O", 0.1092, 0.2523, 0.3599], ["Zn", 0.4269, 0.7297, 0.6736], ["O", 0.1125, 0.5084, 0.3587], ["O", 0.5038, 0.0813, 0.8223], ["O", 0.4808, 0.5822, 0.6616], ["Si", 0.9555, 0.6816, 0.2587], ["Si", 0.6448, 0.5747, 0.2828], ["Si", 0.0234, 0.5003, 0.4985], ["O", 0.6905, 0.9548, 0.2412], ["O", 0.4093, 0.0842, 0.6341], ["O", 0.0187, 0.6645, 0.6456], ["Si", 0.5546, 0.8125, 0.499], ["O", 0.5481, 0.1144, 0.3019], ["O", 0.0122, 0.9758, 0.8778], ["Zn", 0.4122, 0.5845, 0.791], ["O", 0.9869, 0.2756, 0.9128], ["O", 0.1307, 0.4293, 0.7447], ["O", 0.8281, 0.2921, 0.294], ["O", 0.4563, 0.7307, 0.2096], ["O", 0.642, 0.9029, 0.5458], ["Zn", 0.7134, 0.1327, 0.2477], ["O", 0.0941, 0.6475, 0.7523], ["O", 0.055, 0.4646, 0.6036], ["Si", 0.1305, 0.6203, 0.6264], ["O", 0.9924, 0.5553, 0.2634], ["O", 0.0611, 0.9085, 0.756], ["O", 0.3172, 0.2356, 0.3983], ["Zn", 0.7271, 0.2332, 0.3538], ["O", 0.0632, 0.1884, 0.7862], ["Si", 0.666, 0.9892, 0.6861], ["Si", 0.1963, 0.5938, 0.7324], ["O", 0.1955, 0.9948, 0.4777], ["O", 0.5668, 0.2137, 0.7076], ["Zn", 0.8923, 0.7334, 0.7701], ["O", 0.5071, 0.9429, 0.887], ["O", 0.3228, 0.1424, 0.5548], ["O", 0.11, 0.3919, 0.2818], ["O", 0.3611, 0.688, 0.7458], ["Si", 0.7367, 0.275, 0.7098], ["O", 0.7902, 0.6267, 0.9036], ["Zn", 0.2085, 0.8602, 0.7703], ["O", 0.2762, 0.4341, 0.8219], ["Si", 0.4275, 0.4786, 0.6134], ["O", 0.7753, 0.6241, 0.5226], ["O", 0.7596, 0.553, 0.6162], ["O", 0.8319, 0.8572, 0.8019], ["O", 0.3903, 0.716, 0.5162], ["O", 0.8607, 0.4098, 0.5087], ["O", 0.0532, 0.5397, 0.4426], ["O", 0.0126, 0.3838, 0.8266], ["O", 0.594, 0.6933, 0.2801], ["O", 0.4626, 0.9513, 0.3789], ["O", 0.3188, 0.0335, 0.9002], ["O", 0.6402, 0.338, 0.3841], ["Si", 0.6037, 0.9519, 0.4025], ["O", 0.6372, 0.9312, 0.809], ["Si", 0.0442, 0.9906, 0.4799], ["Si", 0.3834, 0.9731, 0.8628], ["O", 0.8105, 0.6433, 0.7054], ["O", 0.0181, 0.0179, 0.5354], ["Si", 0.1315, 0.8716, 0.3434], ["O", 0.1103, 0.9977, 0.3636], ["O", 0.5288, 0.422, 0.2652], ["O", 0.2656, 0.7412, 0.5974], ["O", 0.6249, 0.8859, 0.6388], ["O", 0.0314, 0.7719, 0.2103], ["Zn", 0.4691, 0.2271, 0.4181], ["O", 0.108, 0.2471, 0.5864], ["Si", 0.7257, 0.903, 0.5922], ["Zn", 0.1182, 0.9821, 0.692], ["O", 0.0588, 0.1043, 0.4401], ["O", 0.6272, 0.722, 0.4814], ["Si", 0.9061, 0.3142, 0.8725], ["Si", 0.1524, 0.1503, 0.3901], ["Si", 0.7331, 0.5092, 0.382], ["O", 0.0072, 0.7818, 0.3053], ["O", 0.7898, 0.3023, 0.7633], ["Si", 0.8988, 0.5943, 0.8745], ["Si", 0.4413, 0.0632, 0.6887], ["O", 0.7638, 0.7797, 0.5938], ["Si", 0.1384, 0.4, 0.5729], ["Si", 0.0271, 0.0781, 0.5898], ["O", 0.348, 0.9245, 0.5277], ["Zn", 0.5453, 0.2653, 0.2664], ["O", 0.4854, 0.1677, 0.4809], ["Si", 0.9714, 0.3979, 0.2657], ["H", 0.0025, 0.3061, 0.1978], ["H", 0.1295, 0.8019, 0.2068], ["H", 0.3899, 0.6327, 0.2149], ["H", 0.6783, 0.2895, 0.1904], ["H", 0.1381, 0.7563, 0.8642], ["H", 0.7233, 0.5559, 0.9252], ["H", 0.9139, 0.9071, 0.8814], ["H", 0.0789, 0.3481, 0.9229]]}, "structure_after_r2scan": {"lattice_angstrom": [[10.97, 0.0, 0.0], [-5.485, 9.5, 0.0], [0.0, 0.0, 27.846]], "sites_fractional": [["W", 0.1243, 0.5848, 0.0567], ["S", 0.7906, 0.2492, 0.0001], ["S", 0.79, 0.2485, 0.1125], ["W", 0.2925, 0.917, 0.0555], ["S", 0.9569, 0.5822, 0.0003], ["S", 0.9565, 0.5826, 0.1132], ["W", 0.1239, 0.0847, 0.056], ["S", 0.7901, 0.7514, 0.0008], ["S", 0.7909, 0.7496, 0.1137], ["W", 0.2925, 0.4168, 0.0567], ["S", 0.9557, 0.0827, 0.0003], ["S", 0.9586, 0.0841, 0.1133], ["W", 0.4575, 0.7499, 0.0567], ["S", 0.1258, 0.4182, 0.0012], ["S", 0.1253, 0.4174, 0.1127], ["W", 0.4568, 0.2486, 0.0562], ["S", 0.1218, 0.9151, 0.0002], ["S", 0.1251, 0.9174, 0.1115], ["W", 0.6244, 0.584, 0.0568], ["S", 0.2912, 0.2505, 0.9997], ["S", 0.2908, 0.2491, 0.1128], ["W", 0.7909, 0.9169, 0.0574], ["S", 0.4582, 0.5837, 0.0002], ["S", 0.4578, 0.5835, 0.1131], ["W", 0.6236, 0.0827, 0.0565], ["S", 0.2913, 0.7492, 0.9996], ["S", 0.2912, 0.7516, 0.1128], ["W", 0.7909, 0.416, 0.0565], ["S", 0.4594, 0.0839, 0.9996], ["S", 0.4564, 0.0819, 0.1127], ["W", 0.9553, 0.748, 0.0567], ["S", 0.624, 0.4167, 0.0003], ["S", 0.6234, 0.4158, 0.1127], ["W", 0.9571, 0.2495, 0.0565], ["S", 0.6249, 0.9162, 0.0004], ["S", 0.6232, 0.9164, 0.1133], ["Si", 0.3403, 0.0674, 0.5087], ["Si", 0.7012, 0.8579, 0.7763], ["Zn", 0.0317, 0.0221, 0.8089], ["O", 0.5753, 0.9399, 0.4619], ["O", 0.79, 0.6344, 0.2558], ["Zn", 0.6382, 0.6331, 0.6984], ["O", 0.8632, 0.0485, 0.6033], ["O", 0.5059, 0.9695, 0.6995], ["O", 0.8387, 0.4332, 0.6784], ["Si", 0.5581, 0.8233, 0.257], ["Si", 0.4388, 0.2164, 0.5982], ["O", 0.083, 0.0282, 0.6323], ["O", 0.3034, 0.4975, 0.5885], ["O", 0.6279, 0.2355, 0.2132], ["Si", 0.717, 0.6307, 0.5751], ["Zn", 0.4943, 0.6838, 0.3557], ["O", 0.2222, 0.6225, 0.6726], ["O", 0.7288, 0.5924, 0.434], ["O", 0.9399, 0.3501, 0.2123], ["O", 0.7415, 0.1267, 0.3975], ["O", 0.626, 0.8442, 0.3827], ["O", 0.5487, 0.5407, 0.5691], ["O", 0.4028, 0.3282, 0.6263], ["O", 0.5948, 0.2846, 0.5789], ["Zn", 0.9409, 0.4849, 0.779], ["Si", 0.1373, 0.3573, 0.7947], ["O", 0.3459, 0.5164, 0.3411], ["O", 0.2862, 0.9511, 0.3164], ["Zn", 0.1261, 0.9227, 0.9141], ["O", 0.8713, 0.431, 0.8845], ["Si", 0.4424, 0.9736, 0.3238], ["O", 0.2596, 0.8413, 0.833], ["O", 0.1314, 0.775, 0.3838], ["O", 0.7318, 0.9386, 0.7245], ["Si", 0.1796, 0.429, 0.3386], ["O", 0.1068, 0.4276, 0.5163], ["Zn", 0.6702, 0.2987, 0.5179], ["O", 0.881, 0.5991, 0.8152], ["Si", 0.0498, 0.604, 0.3896], ["Si", 0.6136, 0.0343, 0.843], ["O", 0.4624, 0.8506, 0.2976], ["O", 0.3017, 0.0135, 0.7201], ["O", 0.8906, 0.5512, 0.3709], ["Si", 0.282, 0.7681, 0.5373], ["O", 0.767, 0.1614, 0.8568], ["O", 0.6798, 0.5913, 0.3432], ["O", 0.7637, 0.1678, 0.68], ["Si", 0.8645, 0.583, 0.6607], ["Si", 0.767, 0.713, 0.4736], ["O", 0.9133, 0.8545, 0.4621], ["O", 0.6059, 0.6887, 0.7623], ["O", 0.0543, 0.7159, 0.8892], ["O", 0.117, 0.6678, 0.5245], ["O", 0.1158, 0.2706, 0.3615], ["Zn", 0.4325, 0.7347, 0.6712], ["O", 0.1131, 0.5224, 0.3604], ["O", 0.503, 0.0812, 0.8217], ["O", 0.4844, 0.5868, 0.6584], ["Si", 0.9573, 0.6953, 0.2609], ["Si", 0.6452, 0.5883, 0.2856], ["Si", 0.0216, 0.51, 0.4989], ["O", 0.6887, 0.9678, 0.2407], ["O", 0.4057, 0.0882, 0.6355], ["O", 0.0285, 0.6781, 0.644], ["Si", 0.556, 0.8215, 0.4991], ["O", 0.5547, 0.1295, 0.3031], ["O", 0.0149, 0.9746, 0.8773], ["Zn", 0.4241, 0.5967, 0.7894], ["O", 0.9851, 0.2674, 0.9094], ["O", 0.1422, 0.4365, 0.7432], ["O", 0.8344, 0.3058, 0.2949], ["O", 0.454, 0.7392, 0.2118], ["O", 0.6341, 0.9022, 0.5486], ["Zn", 0.7171, 0.1473, 0.2487], ["O", 0.104, 0.6545, 0.752], ["O", 0.0605, 0.4739, 0.603], ["Si", 0.138, 0.63, 0.6252], ["O", 0.9977, 0.5725, 0.268], ["O", 0.0613, 0.9111, 0.756], ["O", 0.3225, 0.2511, 0.4001], ["Zn", 0.7343, 0.2504, 0.3545], ["O", 0.0861, 0.1982, 0.7853], ["Si", 0.666, 0.0031, 0.6876], ["Si", 0.2056, 0.6012, 0.7311], ["O", 0.1967, 0.0047, 0.4777], ["O", 0.5743, 0.2356, 0.705], ["Zn", 0.8916, 0.7384, 0.7707], ["O", 0.5058, 0.9449, 0.8872], ["O", 0.3239, 0.1489, 0.5549], ["O", 0.1169, 0.4103, 0.2832], ["O", 0.3714, 0.6966, 0.7431], ["Si", 0.7428, 0.2889, 0.7081], ["O", 0.7875, 0.6164, 0.9031], ["Zn", 0.212, 0.8687, 0.7703], ["O", 0.2858, 0.4509, 0.8216], ["Si", 0.4299, 0.4816, 0.6106], ["O", 0.7907, 0.6514, 0.5242], ["O", 0.7665, 0.5597, 0.6151], ["O", 0.8339, 0.866, 0.8016], ["O", 0.3893, 0.7227, 0.5132], ["O", 0.8594, 0.4198, 0.5104], ["O", 0.0496, 0.556, 0.4436], ["O", 0.0159, 0.3815, 0.8239], ["O", 0.5973, 0.7091, 0.2822], ["O", 0.47, 0.9697, 0.381], ["O", 0.3166, 0.0358, 0.8993], ["O", 0.6435, 0.3521, 0.3844], ["Si", 0.6122, 0.9721, 0.4045], ["O", 0.6241, 0.919, 0.8092], ["Si", 0.0469, 0.0034, 0.48], ["Si", 0.3824, 0.9746, 0.8626], ["O", 0.8187, 0.6552, 0.7037], ["O", 0.0153, 0.0214, 0.5361], ["Si", 0.1362, 0.8894, 0.3446], ["O", 0.1149, 0.0148, 0.3655], ["O", 0.5284, 0.4348, 0.269], ["O", 0.2754, 0.7488, 0.5965], ["O", 0.6196, 0.8934, 0.6415], ["O", 0.0257, 0.777, 0.2106], ["Zn", 0.4724, 0.2363, 0.4178], ["O", 0.1021, 0.252, 0.5855], ["Si", 0.72, 0.9061, 0.5948], ["Zn", 0.1223, 0.9934, 0.693], ["O", 0.0652, 0.123, 0.4421], ["O", 0.6316, 0.7341, 0.4818], ["Si", 0.9068, 0.3086, 0.869], ["Si", 0.1577, 0.1679, 0.3916], ["Si", 0.7347, 0.5229, 0.3833], ["O", 0.0141, 0.8033, 0.3055], ["O", 0.7937, 0.3099, 0.7619], ["Si", 0.897, 0.5884, 0.8727], ["Si", 0.4454, 0.0805, 0.6906], ["O", 0.7522, 0.7792, 0.5995], ["Si", 0.1394, 0.4064, 0.5712], ["Si", 0.0244, 0.0834, 0.5903], ["O", 0.349, 0.9326, 0.5275], ["Zn", 0.5506, 0.2811, 0.2678], ["O", 0.4875, 0.1758, 0.481], ["Si", 0.9774, 0.4156, 0.2674], ["H", 0.0152, 0.348, 0.1952], ["H", 0.1267, 0.8306, 0.2095], ["H", 0.3848, 0.6429, 0.2188], ["H", 0.6925, 0.3153, 0.1942], ["H", 0.1344, 0.7513, 0.864], ["H", 0.7031, 0.5366, 0.9152], ["H", 0.9151, 0.9131, 0.8819], ["H", 0.0804, 0.3357, 0.9178]]}, "definitions": "The barrier for holes is the channel's valence edge less the insulator's, and that for electrons is the insulator's conduction edge less the channel's. By our own rule, the glass's valence edge passes over one filled level for every 20 anions, which in oxides usually puts it 0.2 to 0.7 eV under the highest, and with nitrogen can put it further. Its conduction edge passes over up to as many empty levels that are spread over fewer than ten atoms.", "run_times": ["r²SCAN and HSE06 on the channel in our DFT code, 2 runs (3 to 12 atoms): 22 to 28 s each on 16 vCPUs (AMD EPYC, Intel Xeon).", "melt, quench and vibrations of the glass with PET-MAD, 6 runs (119 atoms): 2,493 to 3,565 s each on 4 vCPUs (AMD EPYC).", "r²SCAN relaxation of the glass in our DFT code, 6 runs (119 atoms): 314 to 859 s each on 16 vCPUs (AMD EPYC).", "levels of the glass in our DFT code, once with HSE06 and twice with dielectric-dependent PBE0, 6 runs (119 atoms): 268 to 503 s each on 16 vCPUs (AMD EPYC, Intel Xeon).", "melt and quench of the film with PET-MAD, 16 runs (147 atoms): 1,758 to 3,210 s each on 4 vCPUs (AMD EPYC).", "relaxation of the sheet on the film with PET-MAD and D3, 16 runs (183 atoms): 460 to 771 s each on 4 vCPUs (AMD EPYC).", "r²SCAN+rVV10 relaxation of the stack in our DFT code, 16 runs (183 atoms): 66 to 204 s each on 16 vCPUs (AMD EPYC, Intel Xeon)."]}